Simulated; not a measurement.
{"formula": "Nb4Pd", "space_group": "C2/m", "property": "orbital make-up of the electronic states", "method": {"name": "r²SCAN, with Löwdin's projections of the states", "program": "our DFT code", "known_error": "In our tests on 61 crystals, our DFT code and VASP agreed within 0.05 eV on a centre and 1 point on a share nine times in ten, but another choice of orbitals often changes a share by 10 to 60% of itself, and typically moves a centre by 0.1 eV, or by 0.3 for an early metal's d and 0.7 for a metal's p."}, "notes": ["Our DFT code projects the states on free atoms' orbitals, made orthogonal by Löwdin's method, and our own script averages over energy, so counts and shares are approximate.", "A shell's centre is the mean energy of the middle 80% of its filled states, over all its element's atoms, and its marks are the means around their 10% and 90% points. Its count includes its share of the bonds, so a formally empty shell has one too.", "Energies are from the Fermi level, and states are counted down to −12 eV, or −17 for Nb 4d. A shell may have gaps between its marks, so its centre is a mean and needn't be a level. Weight in a distant band can pull a mark far out, and the centre too.", "Densities of states are of both spins, and are converged to about 5%, except beside narrow peaks and in dips. Those at the Fermi level are averaged over about 0.1 eV, so beside a steep edge they take in its tail.", "The rest of the states lies in shells that aren't named, such as most elements' outer s, or in no orbital, as between the atoms. Most metals' empty p shells aren't projected on, so their neighbours' counts and shares take in part of that weight."], "caution": "The crystal's structure or ground state is in some doubt; see the notes after the results.", "structure": {"cell": {"a": 13.386, "b": 4.718, "c": 2.755, "beta": 96.92}, "sites": [["Nb", "4i", 0.2033, 0, 0.8128], ["Nb", "4i", 0.4017, 0, 0.5791], ["Pd", "2a", 0, 0, 0]], "relaxed_in": "r²SCAN", "starting_structure": "a calculated one from the Alexandria database"}, "values": {"filled_shells": {"Nb 4d": {"electrons_per_atom": 4.2, "centre_eV": -1.96, "lower_mark_eV": -4.0, "upper_mark_eV": -0.5}, "Pd 4d": {"electrons_per_atom": 9.1, "centre_eV": -3.64, "lower_mark_eV": -4.6, "upper_mark_eV": -1.7}}, "states_at_the_fermi_level_per_eV_per_atom": 0.86, "mean_states_per_eV_per_atom_in_ranges_from_the_fermi_level": {"−1.5 to 0 eV": 1.11, "−0.3 to 0 eV": 0.89, "0 to 0.3 eV": 0.84, "0 to 1.5 eV": 0.78}, "shares_at_the_fermi_level_percent": {"Nb 4d": 79, "Pd 4d": 9, "the rest": 12}, "states_at_the_fermi_level_per_eV_per_atom_of_its_element": {"Nb 4d": 0.85, "Pd 4d": 0.4}}, "ground_state": {"method": "r²SCAN", "program": "our DFT code", "energy_above_hull_meV_per_atom": 70, "magnetic_order": "none"}, "notes_on_the_results": {"notes": ["Within 1.5 eV of the Fermi level the density of states, per eV and atom and averaged over about 0.1 eV, is highest (1.41) at −1.25 eV. Within 1.5 eV of the Fermi level it is lowest (0.62) at +1.10 eV.", "The remaining notes are on the crystal's structure and ground state.", "Another structure of this formula, one from the Materials Project in space group Fmmm, lies 45 meV per atom below the crystal."]}, "run_times": {"this_property": ["Our DFT code, r²SCAN single point with density of states (5 atoms, 832 k-points, 5,400-point k-mesh for the density of states): 20 s on 16 vCPUs (AMD EPYC)."]}}